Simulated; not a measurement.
{"formula": "ZnTiN2", "space_group": "P3m1", "property": "electronic permittivity and Born charges", "method": {"name": "HSE06 perturbation theory, with the ions held, on the structure from r²SCAN", "program": "dft", "known_error": "In our tests of HSE06 on 19 crystals without moments, the electronic permittivity was typically 2% from the measured one, and at worst 35% too low."}, "notes": ["The indices and the reflectance, at normal incidence, hold well below the gap and above the vibrations, and the polarisability is by Clausius and Mossotti's relation. A single permittivity is a mean over directions, and the single index and the reflectance follow from the mean electronic permittivity. The principal indices are listed lowest first, and the birefringence is their spread.", "Tensors have x along a and y in the plane of a and b, and a Born tensor is that of the atom at its site's listed position, with a row for each direction of the field. An element's sites are numbered in the structure's order.", "The structure's stability wasn't tested in HSE06.", "The remaining notes are on the crystal's structure and ground state.", "The gap in r²SCAN is typically 20 to 30% too narrow, by our tests."], "caution": "Some of these results are doubtful; see the notes after them.", "structure": {"cell": {"a": 3.065, "c": 5.201}, "sites": [["Zn", "1a", 0, 0, 0], ["Ti", "1b", "1/3", "2/3", 0.4513], ["N", "1a", 0, 0, 0.6289], ["N", "1c", "2/3", "1/3", 0.205]], "relaxed_in": "r²SCAN", "starting_structure": "a calculated one from the Alexandria database"}, "values": {"electronic_permittivity": 8.97, "refractive_index": 2.99, "principal_refractive_indices": [2.709, 3.128, 3.128], "birefringence": 0.418, "reflectance_below_the_gap": 0.249, "electronic_polarisability_Å3_per_formula_unit": 7.34, "electronic_permittivity_tensor": [[9.78, 0, 0], [0, 9.78, 0], [0, 0, 7.34]], "born_charges_e": [{"site": "Zn", "mean": 2.17, "tensor": [[1.86, 0, 0], [0, 1.86, 0], [0, 0, 2.78]]}, {"site": "Ti", "mean": 5.5, "tensor": [[6.82, 0, 0], [0, 6.82, 0], [0, 0, 2.87]]}, {"site": "N1", "mean": -3.94, "tensor": [[-4.48, 0, 0], [0, -4.48, 0], [0, 0, -2.87]]}, {"site": "N2", "mean": -3.73, "tensor": [[-4.2, 0, 0], [0, -4.2, 0], [0, 0, -2.78]]}]}, "ground_state": {"method": "r²SCAN", "program": "dft", "energy_above_hull_meV_per_atom": 44, "magnetic_order": "none"}, "notes_on_the_results": {"notes": ["Where the gap without exact exchange is narrow or closed, as it is here, HSE06's electronic permittivity can be far off.", "The remaining notes are on the crystal's structure and ground state.", "In a separate calculation of its elastic constants at 0 K, a strain lowered the structure's energy, so it came out mechanically unstable. These values are for it undistorted.", "The crystal lies 44 meV per atom above another structure of this formula, one from the Materials Project in space group Pna2_1."]}, "run_times": {"this_property": ["HSE06 single point (4 atoms, 144 k-points): 6 s on 16 vCPUs (AMD EPYC).", "HSE06 DFPT permittivity and Born charges with their ground state (4 atoms, 144 k-points, further k-points of its own for the field's response): 38 s on 16 vCPUs (AMD EPYC).", "Together these used 12 vCPU-minutes."]}}